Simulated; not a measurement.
{"material": "AuCu₃ on CdTe(001)", "family": "metallic compounds on III–V and II–VI semiconductors", "design": {"semiconductor": "CdTe", "face": "(001)", "contact": "AuCu3"}, "name": "AuCu₃ on CdTe(001)", "semiconductor": "CdTe", "semiconductor_face": "(001)", "contact": "AuCu3", "contact_structure": "relaxed from COD 9013496", "contact_space_group": "Pm-3m", "spin": "none, so any magnetic order is left out", "terminating_element": null, "segregated_element": null, "method": "Periodic cells of alternating semiconductor and contact, each with two interfaces and its own orientation of the contact, which takes the strain. The learned potential PET-MAD chose each cell's endings and arrangement. Our DFT code then relaxed all but the semiconductor's middle in r²SCAN (PAW, 480 eV). A barrier joins r²SCAN's Fermi level to the bulk's HSE06 band edges through the electrostatic potential in that middle, with spin–orbit coupling in the valence edge. It and the interface energy are means of the cell's two interfaces. The interface energy is against the bulk semiconductor and the strained contact, whose strain energy is the learned potential's, at the chemical potentials given, which are in the middle of any range that is left free, and against the pure element for any added atoms. That with no reservoir has each cell at the potentials that favour it least, of those that the two crystals allow. A relaxation has settled once its forces are under 0.12 eV/Å and the next step promises under 0.03 eV, or once they are under 0.35 eV/Å and two steps have gained under 0.03 eV.", "check_against_measurements": {"summary": "This method failed its comparison with measurements on such contacts. Against 47 published barriers of cleanly laid contacts on III–V crystals, nearly all pure metals and two on an antimony-covered face, it was 0.30 eV off (root mean square), and 0.19 eV too low on average. The difference between two contacts on one crystal was 0.22 eV off, which is worse than the 0.17 eV of predicting none, though the difference between two semiconductors under one metal did beat that. These compounds, the ordered alloys and interface energies are unchecked. So these values are this method's, and aren't known to be a real contact's.", "properties": {}}, "notes": ["with one cell, the barrier is that of the arrangement found, and another search could give a different one", "every interface is clean and at 0 K; the search lets the outer 3 to 4 Å of each crystal mix, which for a reactive metal can take up most or all of the contact, as that may be only 11 Å thick", "the search is short and can miss the lowest arrangement, and the barriers have no image lowering or band bending", "the k-mesh is shifted to leave out the zone's centre, so states at a band's very edge aren't sampled; a negative barrier means that the Fermi level lies in the band, and its size is rough", "VASP supplied the band edges' small steps from the k-mesh to the true extrema, and the spin–orbit shift", "the comparison with measurements above has no II–VI crystal; in a separate one, electron barriers on ZnS, ZnTe and CdTe were nearly 0.4 eV too low"], "caution": "Some of these results are doubtful; see the notes after them.", "electron_barrier_eV": 0.35, "hole_barrier_eV": 0.89, "hse06_band_gap_eV": 1.24, "interface_energy_J_per_m2": 0.87, "interface_energy_with_no_reservoir_J_per_m2": 1.14, "values_are": "means over the cells", "cells_without_a_result": 0, "barrier_standard_error_eV": 0.14, "barrier_standard_error_is": "from the 0.14 eV by which such a contact's cells usually scatter", "chemical_potentials_against_the_elements_eV": {"Cd": -0.57, "Te": -0.57, "Au": -0.08, "Cu": -0.03}, "cells": [{"contact_face": "(100)", "contact_strains_percent": [-1.8, -1.8], "area_angstrom2": 107.6, "formula": "Au36Cd35Cu80Te40", "electron_barrier_eV": 0.35, "hole_barrier_eV": 0.89, "interface_energy_J_per_m2": 0.87, "k_mesh": [4, 4, 1], "largest_force_eV_per_angstrom": 0.029, "relaxation_settled": true, "thickest_mixed_layer_angstrom": 0.0, "contact_atoms": 116, "contact_atoms_over_3.6_angstrom_from_the_semiconductors": 86, "structure_from_the_learned_potential": {"lattice_angstrom": [[4.639, 9.278, 0.0], [-9.278, 4.639, 0.0], [1.976, -0.776, 39.515]], "species": ["Cu", "Cu", "Cu", "Cu", "Cu", "Cu", "Cu", "Cu", "Cu", "Cu", "Cu", "Cu", "Cu", "Cu", "Cu", "Cu", "Cu", "Cu", "Cu", "Cu", "Cu", "Cu", "Cu", "Cu", "Au", "Au", "Au", "Au", "Au", "Au", "Au", "Au", "Au", "Te", "Au", "Te", "Te", "Te", "Te", "Cd", "Cd", "Cd", "Cd", "Cd", "Te", "Te", "Te", "Te", "Te", "Cd", "Cd", "Cd", "Cd", "Cd", "Te", "Te", "Te", "Te", "Te", "Cd", "Cd", "Cd", "Cd", "Cd", "Te", "Te", "Te", "Te", "Te", "Cd", "Cd", "Cd", "Cd", "Cd", "Te", "Te", "Te", "Te", "Te", "Cd", "Cd", "Cd", "Cd", "Cd", "Te", "Te", "Te", "Te", "Te", "Cd", "Cd", "Cd", "Cd", "Cd", "Te", "Te", "Te", "Te", "Te", "Cd", "Cd", "Cd", "Cd", "Cd", "Te", "Te", "Te", "Te", "Au", "Te", "Au", "Au", "Au", "Au", "Au", "Au", "Au", "Au", "Au", "Cu", "Cu", "Cu", "Cu", "Cu", "Cu", "Cu", "Cu", "Cu", "Cu", "Cu", "Cu", "Cu", "Cu", "Cu", "Cu", "Cu", "Cu", "Cu", "Cu", "Cu", "Cu", "Cu", "Cu", "Cu", "Au", "Cu", "Au", "Cu", "Au", "Cu", "Au", "Cu", "Au", "Cu", "Au", "Cu", "Au", "Cu", "Au", "Cu", "Cu", "Cu", "Cu", "Cu", "Cu", "Cu", "Cu", "Cu", "Cu", "Cu", "Cu", "Cu", "Cu", "Cu", "Cu", "Cu", "Au", "Cu", "Au", "Cu", "Au", "Cu", "Au", "Cu", "Au", "Cu", "Au", "Cu", "Au", "Cu", "Au"], "cartesian_positions_angstrom": [[-3.502, 8.903, -15.946], [-2.375, 11.244, -15.948], [-2.334, 5.449, -15.939], [-5.877, 4.307, -15.935], [2.299, 8.944, -15.927], [-4.697, 6.59, -15.931], [-1.142, 7.796, -15.925], [-7.012, 7.759, -15.912], [-0.021, 10.097, -15.922], [-8.215, 5.439, -15.916], [-3.511, 3.131, -15.907], [-4.678, 12.399, -15.904], [-0.019, 4.321, -15.897], [1.166, 6.61, -15.895], [-1.23, 2.026, -15.899], [-5.842, 10.083, -15.893], [-0.663, 11.848, -14.204], [-2.911, 7.166, -14.184], [-4.076, 10.598, -14.168], [-6.477, 5.991, -14.113], [0.625, 8.389, -14.106], [3.974, 9.537, -14.107], [1.741, 4.845, -14.043], [-1.781, 3.794, -14.047], [-4.148, 4.88, -14.028], [-5.214, 8.282, -14.011], [0.486, 2.561, -14.004], [-0.546, 6.094, -13.995], [-1.728, 9.497, -14.003], [-3.01, 12.932, -13.968], [2.923, 7.18, -13.933], [1.666, 10.777, -13.924], [-6.871, 7.229, -11.793], [2.316, 9.159, -11.73], [-2.146, 7.129, -11.666], [-2.228, 4.5, -11.522], [2.263, 5.196, -11.46], [-6.936, 4.615, -11.461], [-2.302, 9.735, -11.332], [4.566, 9.245, -9.905], [0.108, 9.214, -9.868], [-4.706, 9.244, -9.837], [-4.562, 4.53, -9.825], [0.048, 4.591, -9.758], [-4.64, 6.913, -8.247], [0.013, 2.252, -8.204], [-4.653, 11.603, -8.199], [0.049, 11.528, -8.176], [-0.004, 6.95, -8.17], [2.325, 6.962, -6.546], [-2.284, 2.323, -6.536], [-2.343, 6.969, -6.559], [-2.314, 11.6, -6.575], [-6.932, 6.952, -6.557], [2.32, 9.278, -4.92], [-2.32, 4.639, -4.92], [-2.32, 9.278, -4.92], [-6.959, 4.639, -4.92], [-6.959, 9.278, -4.92], [-4.639, 9.278, -3.28], [0.0, 0.0, -3.28], [0.0, 4.639, -3.28], [0.0, 9.278, -3.28], [-4.639, 4.639, -3.28], [-4.639, 11.598, -1.64], [0.0, 2.32, -1.64], [0.0, 6.959, -1.64], [0.0, 11.598, -1.64], [-4.639, 6.959, -1.64], [-2.32, 6.959, 0.0], [-2.32, 11.598, 0.0], [-6.959, 6.959, 0.0], [2.32, 6.959, 0.0], [-2.32, 2.32, 0.0], [-2.32, 9.278, 1.64], [-6.959, 4.639, 1.64], [-6.959, 9.278, 1.64], [2.32, 9.278, 1.64], [-2.32, 4.639, 1.64], [0.0, 4.639, 3.28], [0.0, 9.278, 3.28], [-4.639, 4.639, 3.28], [-4.639, 9.278, 3.28], [0.0, 0.0, 3.28], [0.0, 6.959, 4.92], [0.0, 11.598, 4.92], [-4.639, 6.959, 4.92], [-4.639, 11.598, 4.92], [0.0, 2.32, 4.92], [-6.953, 6.949, 6.544], [2.332, 6.991, 6.558], [-2.324, 2.301, 6.558], [-2.313, 6.931, 6.534], [-2.314, 11.599, 6.576], [2.301, 4.646, 8.16], [-2.391, 9.234, 8.176], [-6.97, 4.656, 8.206], [-2.402, 4.634, 8.204], [2.268, 9.285, 8.25], [-0.056, 4.601, 9.743], [-0.111, 9.21, 9.827], [-0.049, 0.075, 9.853], [-4.71, 9.183, 9.852], [-4.685, 4.729, 9.908], [-4.178, 11.582, 11.33], [-0.039, 11.583, 11.458], [0.542, 2.391, 11.456], [-0.14, 6.869, 11.517], [2.49, 6.782, 11.659], [-4.789, 6.983, 11.719], [-2.064, 2.252, 11.787], [-3.168, 7.594, 13.915], [-6.782, 6.344, 13.928], [-5.664, 3.0, 13.959], [-4.468, 10.997, 13.993], [1.431, 5.181, 13.984], [-2.117, 4.161, 13.991], [-1.03, 0.577, 14.001], [0.201, 8.792, 14.016], [-0.866, 6.418, 14.036], [0.167, 2.903, 14.036], [-5.559, 8.636, 14.088], [-3.321, 1.839, 14.104], [-4.426, 5.295, 14.108], [-7.999, 4.064, 14.157], [2.487, 7.556, 14.18], [-2.117, 9.931, 14.199], [-0.349, 4.661, 15.887], [-7.342, 8.11, 15.887], [-8.511, 5.84, 15.886], [-6.198, 4.669, 15.895], [-2.649, 5.862, 15.895], [-1.541, 8.142, 15.899], [-3.863, 9.289, 15.912], [-1.554, 2.378, 15.904], [-3.874, 3.569, 15.91], [-6.156, 10.416, 15.917], [-5.011, 6.972, 15.92], [1.915, 9.341, 15.923], [-0.373, 10.513, 15.926], [-2.714, 11.645, 15.937], [0.778, 6.975, 15.932], [-5.054, 12.778, 15.938], [-5.596, 8.713, 17.84], [-6.767, 6.404, 17.834], [-4.437, 5.261, 17.834], [-5.606, 2.949, 17.845], [-0.945, 6.411, 17.836], [-2.113, 4.108, 17.834], [0.199, 2.934, 17.823], [-0.967, 0.625, 17.834], [-7.933, 4.098, 17.841], [-4.443, 11.044, 17.847], [-2.118, 9.895, 17.84], [-3.27, 7.569, 17.837], [-3.284, 1.792, 17.832], [0.194, 8.737, 17.842], [2.514, 7.571, 17.834], [1.373, 5.238, 17.838], [-7.337, 8.15, 19.756], [-5.022, 6.99, 19.755], [-6.188, 4.681, 19.756], [-3.864, 3.524, 19.752], [-2.699, 5.834, 19.758], [-0.372, 4.676, 19.752], [-1.542, 2.362, 19.752], [-8.505, 5.841, 19.755], [-5.024, 12.796, 19.751], [-2.707, 11.635, 19.754], [-3.86, 9.304, 19.752], [-1.539, 8.148, 19.755], [-0.382, 10.478, 19.753], [1.942, 9.321, 19.75], [0.787, 6.992, 19.752], [-6.172, 10.47, 19.754], [-5.593, 8.732, 21.686], [-6.77, 6.421, 21.678], [-4.453, 5.254, 21.679], [-5.615, 2.936, 21.662], [-0.952, 6.409, 21.675], [-2.12, 4.091, 21.665], [0.203, 2.95, 21.676], [-0.96, 0.628, 21.67], [-7.93, 4.101, 21.676], [-4.43, 11.048, 21.673], [-2.122, 9.885, 21.665], [-3.283, 7.569, 21.673], [-3.285, 1.783, 21.667], [0.209, 8.733, 21.657], [2.538, 7.58, 21.668], [1.379, 5.265, 21.669]]}, "structure_relaxed_in_r2scan": {"lattice_angstrom": [[4.639, 9.278, 0.0], [-9.278, 4.639, 0.0], [1.981, -0.769, 39.502]], "species": ["Cu", "Cu", "Cu", "Cu", "Cu", "Cu", "Cu", "Cu", "Cu", "Cu", "Cu", "Cu", "Cu", "Cu", "Cu", "Cu", "Cu", "Cu", "Cu", "Cu", "Cu", "Cu", "Cu", "Cu", "Au", "Au", "Au", "Au", "Au", "Au", "Au", "Au", "Au", "Te", "Au", "Te", "Te", "Te", "Te", "Cd", "Cd", "Cd", "Cd", "Cd", "Te", "Te", "Te", "Te", "Te", "Cd", "Cd", "Cd", "Cd", "Cd", "Te", "Te", "Te", "Te", "Te", "Cd", "Cd", "Cd", "Cd", "Cd", "Te", "Te", "Te", "Te", "Te", "Cd", "Cd", "Cd", "Cd", "Cd", "Te", "Te", "Te", "Te", "Te", "Cd", "Cd", "Cd", "Cd", "Cd", "Te", "Te", "Te", "Te", "Te", "Cd", "Cd", "Cd", "Cd", "Cd", "Te", "Te", "Te", "Te", "Te", "Cd", "Cd", "Cd", "Cd", "Cd", "Te", "Te", "Te", "Te", "Au", "Te", "Au", "Au", "Au", "Au", "Au", "Au", "Au", "Au", "Au", "Cu", "Cu", "Cu", "Cu", "Cu", "Cu", "Cu", "Cu", "Cu", "Cu", "Cu", "Cu", "Cu", "Cu", "Cu", "Cu", "Cu", "Cu", "Cu", "Cu", "Cu", "Cu", "Cu", "Cu", "Cu", "Au", "Cu", "Au", "Cu", "Au", "Cu", "Au", "Cu", "Au", "Cu", "Au", "Cu", "Au", "Cu", "Au", "Cu", "Cu", "Cu", "Cu", "Cu", "Cu", "Cu", "Cu", "Cu", "Cu", "Cu", "Cu", "Cu", "Cu", "Cu", "Cu", "Cu", "Au", "Cu", "Au", "Cu", "Au", "Cu", "Au", "Cu", "Au", "Cu", "Au", "Cu", "Au", "Cu", "Au"], "cartesian_positions_angstrom": [[-3.512, 8.909, -15.957], [-2.374, 11.243, -15.951], [-2.336, 5.446, -15.952], [-5.866, 4.294, -15.948], [2.288, 8.938, -15.928], [-4.687, 6.582, -15.939], [-1.16, 7.788, -15.945], [-7.01, 7.764, -15.946], [-0.029, 10.093, -15.926], [-8.201, 5.433, -15.93], [-3.508, 3.132, -15.922], [-4.69, 12.401, -15.902], [-0.025, 4.32, -15.907], [1.155, 6.609, -15.901], [-1.224, 2.005, -15.916], [-5.852, 10.086, -15.904], [-0.652, 11.844, -14.197], [-2.924, 7.169, -14.2], [-4.101, 10.607, -14.179], [-6.452, 5.984, -14.154], [0.592, 8.385, -14.119], [3.99, 9.533, -14.115], [1.728, 4.846, -14.044], [-1.762, 3.778, -14.056], [-4.126, 4.869, -14.029], [-5.226, 8.287, -14.035], [0.506, 2.556, -14.036], [-0.562, 6.096, -14.005], [-1.755, 9.502, -14.014], [-2.997, 12.922, -13.979], [2.903, 7.184, -13.928], [1.67, 10.769, -13.952], [-6.894, 7.218, -11.828], [2.303, 9.162, -11.74], [-2.127, 7.12, -11.691], [-2.235, 4.504, -11.511], [2.296, 5.173, -11.429], [-6.969, 4.61, -11.448], [-2.277, 9.719, -11.312], [4.539, 9.267, -9.91], [0.124, 9.215, -9.863], [-4.685, 9.244, -9.828], [-4.569, 4.557, -9.846], [0.05, 4.604, -9.765], [-4.642, 6.915, -8.224], [0.001, 2.266, -8.191], [-4.647, 11.612, -8.194], [0.047, 11.545, -8.179], [0.003, 6.955, -8.152], [2.334, 6.961, -6.546], [-2.297, 2.324, -6.538], [-2.34, 6.966, -6.556], [-2.311, 11.601, -6.575], [-6.947, 6.952, -6.56], [2.32, 9.278, -4.92], [-2.32, 4.639, -4.92], [-2.32, 9.278, -4.92], [-6.959, 4.639, -4.92], [-6.959, 9.278, -4.92], [-4.639, 9.278, -3.28], [0.0, 0.0, -3.28], [0.0, 4.639, -3.28], [0.0, 9.278, -3.28], [-4.639, 4.639, -3.28], [-4.639, 11.598, -1.64], [0.0, 2.32, -1.64], [0.0, 6.959, -1.64], [0.0, 11.598, -1.64], [-4.639, 6.959, -1.64], [-2.32, 6.959, 0.0], [-2.32, 11.598, 0.0], [-6.959, 6.959, 0.0], [2.32, 6.959, 0.0], [-2.32, 2.32, 0.0], [-2.32, 9.278, 1.64], [-6.959, 4.639, 1.64], [-6.959, 9.278, 1.64], [2.32, 9.278, 1.64], [-2.32, 4.639, 1.64], [0.0, 4.639, 3.28], [0.0, 9.278, 3.28], [-4.639, 4.639, 3.28], [-4.639, 9.278, 3.28], [0.0, 0.0, 3.28], [0.0, 6.959, 4.92], [0.0, 11.598, 4.92], [-4.639, 6.959, 4.92], [-4.639, 11.598, 4.92], [0.0, 2.32, 4.92], [-6.956, 6.948, 6.546], [2.328, 6.984, 6.554], [-2.326, 2.314, 6.561], [-2.315, 6.938, 6.538], [-2.317, 11.588, 6.575], [2.309, 4.64, 8.152], [-2.382, 9.231, 8.182], [-6.956, 4.649, 8.189], [-2.385, 4.643, 8.194], [2.27, 9.285, 8.222], [-0.043, 4.602, 9.76], [-0.088, 9.214, 9.841], [-0.041, 0.05, 9.827], [-4.712, 9.159, 9.868], [-4.668, 4.737, 9.91], [-4.208, 11.563, 11.312], [-0.06, 11.605, 11.448], [0.503, 2.356, 11.426], [-0.144, 6.886, 11.517], [2.472, 6.76, 11.705], [-4.788, 6.969, 11.736], [-2.09, 2.258, 11.829], [-3.187, 7.608, 13.948], [-6.77, 6.361, 13.925], [-5.666, 3.004, 13.982], [-4.453, 11.023, 14.011], [1.421, 5.197, 14.006], [-2.117, 4.132, 14.037], [-1.023, 0.586, 14.03], [0.196, 8.764, 14.03], [-0.892, 6.4, 14.057], [0.176, 2.914, 14.04], [-5.567, 8.677, 14.109], [-3.331, 1.814, 14.151], [-4.418, 5.286, 14.118], [-7.99, 4.091, 14.173], [2.496, 7.567, 14.207], [-2.108, 9.928, 14.197], [-0.35, 4.664, 15.915], [-7.334, 8.12, 15.9], [-8.506, 5.856, 15.901], [-6.199, 4.686, 15.906], [-2.662, 5.858, 15.915], [-1.542, 8.14, 15.918], [-3.856, 9.298, 15.924], [-1.549, 2.373, 15.941], [-3.876, 3.555, 15.938], [-6.159, 10.434, 15.938], [-5.011, 6.984, 15.93], [1.912, 9.334, 15.94], [-0.386, 10.505, 15.944], [-2.714, 11.645, 15.945], [0.78, 6.972, 15.954], [-5.043, 12.792, 15.96], [-5.593, 8.717, 17.845], [-6.767, 6.41, 17.841], [-4.437, 5.264, 17.833], [-5.616, 2.952, 17.846], [-0.944, 6.41, 17.838], [-2.118, 4.107, 17.859], [0.198, 2.937, 17.823], [-0.967, 0.628, 17.847], [-7.936, 4.104, 17.851], [-4.44, 11.047, 17.85], [-2.12, 9.898, 17.86], [-3.268, 7.571, 17.843], [-3.288, 1.793, 17.841], [0.192, 8.739, 17.85], [2.512, 7.574, 17.843], [1.378, 5.242, 17.855], [-7.333, 8.15, 19.748], [-5.019, 6.99, 19.753], [-6.187, 4.685, 19.749], [-3.872, 3.526, 19.747], [-2.7, 5.839, 19.759], [-0.37, 4.681, 19.747], [-1.542, 2.366, 19.756], [-8.512, 5.843, 19.752], [-5.027, 12.795, 19.748], [-2.712, 11.641, 19.758], [-3.858, 9.305, 19.75], [-1.532, 8.146, 19.75], [-0.384, 10.487, 19.748], [1.938, 9.323, 19.742], [0.791, 6.995, 19.756], [-6.164, 10.475, 19.755], [-5.594, 8.734, 21.676], [-6.769, 6.422, 21.65], [-4.45, 5.255, 21.67], [-5.619, 2.937, 21.655], [-0.952, 6.41, 21.661], [-2.121, 4.095, 21.645], [0.204, 2.953, 21.669], [-0.966, 0.628, 21.658], [-7.932, 4.107, 21.662], [-4.431, 11.053, 21.667], [-2.122, 9.887, 21.643], [-3.279, 7.575, 21.655], [-3.287, 1.787, 21.647], [0.206, 8.741, 21.646], [2.535, 7.581, 21.657], [1.381, 5.262, 21.649]]}}], "notes_on_the_results": {"notes": ["in cell 1 the two interfaces together are rich in the semiconductor's anions, as the search could choose among a face's endings and add atoms; a real contact with fewer to draw on could have another barrier", "the search could add or remove atoms at the chemical potentials given, as if from a reservoir, and the interface energy includes what that gained; had the two crystals been their only source, with pure elements left over, the same cells would give 1.14 J/m², or less if those elements reacted in turn", "the calculated gap is 0.2 to 0.4 eV narrower than the measured one"]}, "run_times": ["structure search with the learned potential PET-MAD (191 atoms): 1,132 s on 16 vCPUs (AMD EPYC).", "r²SCAN relaxation in our DFT code (191 atoms): 327 s on 60 vCPUs (Intel Xeon).", "r²SCAN single point in our DFT code (191 atoms): 3,792 s on 60 vCPUs (AMD EPYC)."]}